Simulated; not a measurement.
{"formula": "BaBiRuO6", "space_group": "P312", "property": "dielectric response", "method": {"name": "r²SCAN finite displacements for the vibrations and the Born charges, by forces and Berry phases, and HSE06 perturbation theory for the electronic permittivity, at 0 K, in its magnetic order and averaged over that order's domains", "program": "dft", "known_error": "In our tests of this method on magnetic insulators in which HSE06 gave a value, most of them with a U, the electronic permittivity was typically 5% from the measured one (12 crystals, whose mean errors reached 10%), and the static one typically 7% (15, many measured at room temperature, whose mean errors reached 21%), but no tested crystal had a moment on a 4d or 5d metal."}, "notes": ["Perturbation theory here doesn't take r²SCAN with spin, so the electronic permittivity is HSE06's, on the same structure.", "The indices and the reflectance, at normal incidence, hold well below the gap and above the vibrations, and the polarisability is by Clausius and Mossotti's relation. A single permittivity is a mean over directions, and the single index and the reflectance follow from the mean electronic permittivity. The principal indices are listed lowest first, and the birefringence is their spread.", "Tensors have x along a and y in the plane of a and b, and a Born tensor is that of the atom at its site's listed position, with a row for each direction of the field.", "The listed frequencies are harmonic, at Γ and transverse, with each degenerate set given once. Stability away from Γ wasn't calculated.", "The static permittivity is for a cell that keeps its shape, so it leaves out any part from a piezoelectric strain.", "The values leave out spin–orbit coupling.", "The remaining notes are on the crystal's structure and ground state.", "The magnetic orders were compared without spin–orbit coupling, which is strong on Ru, and can change which is lowest.", "r²SCAN can choose the wrong magnetic order, or give one to a crystal that really has none."], "caution": "Some of these results are doubtful; see the notes after them.", "structure": {"cell": {"a": 5.432, "c": 5.736}, "sites": [["Ba", "1a", 0, 0, 0], ["Bi", "1d", "1/3", "2/3", 0.5], ["Ru", "1f", "2/3", "1/3", 0.5], ["O", "6l", 0.3918, 0.0242, 0.6959]], "relaxed_in": "r²SCAN", "starting_structure": "a calculated one from the Alexandria database"}, "values": {"static_permittivity": 15.1, "electronic_permittivity": 5.04, "ionic_permittivity": 10.1, "refractive_index": 2.24, "principal_refractive_indices": [1.82, 2.428, 2.428], "birefringence": 0.608, "reflectance_below_the_gap": 0.147, "electronic_polarisability_Å3_per_formula_unit": 20.1, "static_permittivity_tensor": [[18.0, 0, 0], [0, 18.0, 0], [0, 0, 9.29]], "electronic_permittivity_tensor": [[5.9, 0, 0], [0, 5.9, 0], [0, 0, 3.31]], "born_charges_e": [{"site": "Ba", "mean": 3.02, "tensor": [[2.59, 0, 0], [0, 2.59, 0], [0, 0, 3.87]]}, {"site": "Bi", "mean": 4.74, "tensor": [[6.25, 0, 0], [0, 6.25, 0], [0, 0, 1.71]]}, {"site": "Ru", "mean": 4.92, "tensor": [[5.81, 0, 0], [0, 5.81, 0], [0, 0, 3.14]]}, {"site": "O", "mean": -2.11, "tensor": [[-1.6, -0.75, 0.47], [-0.43, -3.29, 0.66], [0.6, 0.46, -1.45]]}], "infrared_active_frequencies_cm-1": [89, 97, 106, 174, 228, 232, 307, 428, 456, 457, 503, 556, 584], "permittivity_that_each_adds": [1.59, 0.92, 0.63, 1.18, 0.06, 2.17, 0.23, 2.33, 0.44, 0.0, 0.14, 0.38, 0.02], "other_optical_frequencies_cm-1": [266, 529, 648], "highest_polar_longitudinal_frequency_cm-1": 648}, "ground_state": {"method": "r²SCAN", "program": "dft", "energy_above_hull_meV_per_atom": 12, "magnetic_order": "antiferromagnetic"}, "notes_on_the_results": {"notes": ["Of the 10.1 that the ions add to the mean permittivity, 2.33 comes from the vibration at 428 cm⁻¹ (kinetic energy 87% O and 13% Ru), 2.17 from that at 232 cm⁻¹ (55% O, 33% Bi and 13% Ru) and 1.59 from that at 89 cm⁻¹ (75% Ba and 14% Bi). The polar vibrations' mean frequency, weighted by what each adds and taken over inverse squares, is 150 cm⁻¹.", "The lowest optical vibration's kinetic energy is 75% Ba and 14% Bi, and the highest one's 100% O.", "Where the gap without exact exchange is narrow or closed, as it is here, HSE06's electronic permittivity can be far off.", "For comparison, the crystal was relaxed again and calculated wholly in PBEsol, with a U of 3.5 eV on Ru. Its volume there is 1.4% smaller. Its gap on the k-mesh is then 1.00 eV. That gives a mean electronic permittivity of 6.47 and a static one of 16.5, with the lowest vibration at 89 cm⁻¹. That relaxation, and any run in PBEsol with phonons or Berry phases, count in this record's times, but not in its values.", "The remaining notes are on the crystal's structure and ground state.", "A non-collinear magnetic order, of which none was calculated, is likely to be lower.", "In its magnetic order, a distortion shifts atoms by up to 0.01 Å, which is averaged out in the structure that is given.", "Without a U, the gap in r²SCAN of a compound with moments on an open d shell can be several times too narrow."]}, "run_times": {"this_property": ["r²SCAN finite-difference Γ-point phonons with their ground state (36 atoms, 45 k-points, spin-polarised): 59 min on 16 vCPUs (Intel Xeon).", "r²SCAN single point with Berry-phase polarisation, 55 runs (36 atoms, 100 k-points, spin-polarised): 66 s to 7.9 min each on 16 vCPUs (Intel Xeon), summing to 3.1 h.", "HSE06 single point (36 atoms, 16 k-points, spin-polarised): 1.8 min on 16 vCPUs (Intel Xeon).", "HSE06 DFPT permittivity and Born charges with their ground state (36 atoms, 16 k-points, further k-points of its own for the field's response, spin-polarised): 28 min on 32 vCPUs (Intel Xeon).", "PBEsol+U single point (36 atoms, 18 k-points, spin-polarised): 47 s on 4 vCPUs (AMD EPYC).", "PBEsol+U single point (36 atoms, 75 k-points, spin-polarised): 36 s on 16 vCPUs (AMD EPYC).", "PBEsol+U relaxation (36 atoms, 18 k-points, spin-polarised, 5 steps): 22 s on 16 vCPUs (AMD EPYC).", "PBEsol+U single point with band energies, 2 runs (36 atoms, 75 k-points, spin-polarised): 97 s (bands at 47 k-points) and 2.2 min (bands at 107 k-points) on 16 vCPUs (AMD EPYC).", "PBEsol+U DFPT Γ-point phonons, permittivity and Born charges with their ground state (36 atoms, 45 k-points, further k-points of its own for the field's response, spin-polarised): 45 min on 16 vCPUs (Intel Xeon).", "Together these used 94 vCPU-hours."]}}